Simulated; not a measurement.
{"formula": "Ba3GeP4", "space_group": "Pnma", "property": "spin–orbit splittings at the band edges", "method": {"name": "r²SCAN with spin–orbit coupling", "program": "dft", "known_error": "In our tests on 11 semiconductors with no atom heavier than tellurium, r²SCAN's split-off energies were typically 5% under the measured ones (in Carrier and Wei, arXiv:cond-mat/0403409), while its gaps are usually too narrow, and its spin splittings have had only one test against measurement (Sakano et al., arXiv:1205.3005)."}, "notes": ["The bands, and so the gap, were made self-consistent with spin–orbit coupling, with no atom moved.", "The crystal has an inversion, which with time reversal keeps every level twofold, so no band's spins are split.", "Coordinates of k are in the reciprocal axes of the conventional cell."], "caution": "The crystal's structure or ground state is in some doubt; see the notes after the results.", "values": {"r²SCAN_gap_without_the_coupling_eV": 0.81, "r²SCAN_gap_with_the_coupling_eV": 0.81, "valence_top_at": "near k = (0.38, 0, 0)", "conduction_bottom_at": "near k = (0, 0, 0.42)", "valence_spin_splitting_meV": 0, "valence_spin_splitting_coefficient_α_eV_Å": 0, "conduction_spin_splitting_meV": 0, "conduction_spin_splitting_coefficient_α_eV_Å": 0}, "structure": {"cell": {"a": 8.4, "b": 10.746, "c": 9.874}, "sites": [["Ba", "4c", 0.1654, 0.25, 0.0894], ["Ba", "8d", 0.0387, 0.5465, 0.3133], ["Ge", "4c", 0.2733, 0.25, 0.5518], ["P", "4c", 0.0498, 0.25, 0.4169], ["P", "4c", 0.208, 0.25, 0.7749], ["P", "8d", 0.1193, 0.5428, 0.9734]], "relaxed_in": "r²SCAN+rVV10", "starting_structure": "a calculated one from the Alexandria database"}, "ground_state": {"method": "r²SCAN+rVV10", "program": "dft", "energy_above_hull_meV_per_atom": 37, "magnetic_order": "none"}, "notes_on_the_results": {"notes": ["Without the coupling, neither edge is a threefold level that lies clear of the other bands, so no split-off energy is given.", "The remaining notes are on the crystal's structure and ground state.", "At its size, the gap in r²SCAN+rVV10 is typically 20 to 40% too narrow, by our tests, and can be under half the real one."]}, "run_times": {"this_property": ["r²SCAN single point (32 atoms, 3×3×3 k-mesh): 23 s on 4 vCPUs (AMD EPYC).", "r²SCAN single point (32 atoms, 54 k-points): 12 s on 16 vCPUs (AMD EPYC).", "r²SCAN single point with band energies, 5 runs (32 atoms, 36 k-points): from 12 s (bands at 10 k-points) to 34 s (bands at 54 k-points) on 16 vCPUs (AMD EPYC), summing to 1.8 min.", "r²SCAN+SOC single point with band energies (32 atoms, 24 k-points, with a search for the band edges over many further k-points): 43 s on 16 vCPUs (AMD EPYC).", "Together these used 45 vCPU-minutes."]}}